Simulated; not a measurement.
{"kind": "the pinning of a ferroelectric domain wall by a point defect", "material": "AlN", "phase": "wurtzite (P6₃mc), whose non-polar parent has flat hexagonal layers. That phase is assumed, and needn't be the stable one, nor switch in practice", "condition": "on its own relaxed lattice", "wall": "180° wall on (10-10), the zigzag inversion boundary IDB*", "defect": "B in place of Al paired with O in place of N, with a charge of +1", "site": "at (0.333, 0.667, 0) and (−0.333, 0.333, 0) of the non-polar parent's cell", "method": "Plane-wave PAW DFT at 0 K, with no applied field and no zero-point energy, in our DFT code, whose builds are named with the runs below. The main method is r²SCAN+rVV10, on whose forces the structures were relaxed. The periodic cell has 216 sites and two walls, and is 24 Å long. Its vectors are held at the clean cell's, midway through a step. The defect repeats every 9.3 Å along the wall, one to 93 Å², and every energy is for that area. A uniform background balances its charge, with no correction. Its images make a charged sheet, whose field can attract a wall that is more polarisable than a domain. One wall was put at 4 places, 2.7 Å apart. At each, the defect began on its own site, wherever the switching had carried that, and its diffusion wasn't searched. Deep in a domain the defect lies 8.1 Å or more from either wall. Each time DFT relaxed it, the learned potential PET-MAD then relaxed 11 shaken copies, and DFT tried the lowest other forms that it found, and those from the wall's other places, if any. A wall's stated distance leaves out any slide or lean of under a fifth of a step. At its lowest place, the host's moves and any empty site count from a clean cell whose wall lies only about there, which can shift them by 0.1 Å or more. A climbing elastic band joins each place to the next. It began on the clean wall's path, and on another too where PET-MAD found a lower one from other orders of the moving rows. The wall was held flat, so that all the rows of atoms in one plane reverse together, and PET-MAD proposed the band's steps. A wall that moves row by row meets lower barriers. The values in r²SCAN, PBEsol, LDA and HSE06 are single points on the main method's structures, stretched to each one's own lattice, which tend to agree better than separate relaxations would. Our DFT code's energies are on a shifted 2×2×1 k-mesh, at a cutoff of 540 eV (510 in HSE06). Its search for lower electronic states was on for each of those points, which were closed shells, without spin.", "numerical_checks": "For 55 cases in AlN, GaN and ZnO, a cell of 1.5 or 2 times the area, with longer columns, changed 54 bindings by 0.012 eV on average (7% of their mean size, and 0.15 eV at most, though some under 0.04 eV rose by half or more), and one by 0.22 eV, or 46% (GaN's N vacancy with a charge of +3, which took another form in the wider cell). But the barrier through the defect, less the clean wall's, fell in 46 of the 47 that have one, on average by about 100% of its mean size, and in nine enough to change its sign. For three defects in PbTiO₃, at 2.25 times the area, those two changes were 27% and 87%. For six at HfO₂'s Pbca wall, at twice the area, they were 7% and 104%, and for a charged vacancy the second changed sign. At another of HfO₂'s (010) walls three bindings fell by 8 to 38%, most for a charged vacancy that had held the wall partway through a step. So barriers, and such bindings, hold only for the cell that is named. Other walls of fluorites, and the niobates, hadn't been compared so. In 16 cases VASP's bindings on the same structures differed by 4% on average. Three times as many shaken copies changed none of 15 defects in AlN, HfO₂ and PbTiO₃ by over 1 meV, but shakes can miss a lower form altogether. Only fluorites can have had such starts, and the method says if they did. ", "series": ["The 180° wall on (10-10), the zigzag inversion boundary IDB*, in AlN, on its own relaxed lattice, with a defect at (0.333, 0.667, 0) and (−0.333, 0.333, 0) of the non-polar parent's cell, in a supercell of 216 sites, changing the defect"], "lab_check": "No measured barrier or binding energy was found, nor any directly measured wall energy, so those are unchecked. The main method met five of six marks on walls' structure and gap, which were set beforehand. At GaN's (10-10) wall one domain's Ga layers lie 7.5 pm along c from the other's N layers, against a measured 8 ± 1 (7% less), and the wall expands by 4.7 pm, against 0 ± 4, which is the miss (1.7% of the planes' spacing; Labat et al., doi:10.1021/acsnano.5b03857). That plane is lower than (11-20), as is seen. The gap there is unchanged within 0.4%, where luminescence suggests a fall of 0.55% (arXiv:1607.04036). That met its mark only barely, so small changes of a gap shouldn't be trusted. In GaN with 31% Sc, the steps between facing columns are 2% larger for the metals, and 15% smaller for N, than those imaged in a film that its authors modelled at that share (arXiv:2312.08645).", "frame": "The wall lies in the xy plane, with the domain A above it and B below, and a step moves it upwards, so that B grows. From the non-polar parent, A's cations are shifted against its anions towards +x, and B's towards −x, and at a 90° wall both towards +z as well. A row is a line of atoms along x.", "meanings": "The binding energy is how far the lowest of the wall's places lies below the defect deep in the domain that it prefers. It's about zero or negative for a defect that repels the wall. The highest climb is the largest rise from any place to a later one as the wall passes, where steps beyond those calculated are taken to have the clean barrier.", "binding_energy_eV": {"r²SCAN+rVV10": 0.351, "r²SCAN": 0.356, "PBEsol": 0.341, "LDA": 0.344, "HSE06": 0.366}, "energy_deep_in_B_less_that_deep_in_A_eV": {"r²SCAN+rVV10": 0.0, "r²SCAN": 0.0, "PBEsol": 0.0, "LDA": 0.0, "HSE06": 0.0}, "clean_wall's_barrier_eV": {"r²SCAN+rVV10": 3.109, "r²SCAN": 3.11, "PBEsol": 2.868, "LDA": 2.976, "HSE06": 3.071}, "highest_climb_to_pass_the_defect_upwards_and_downwards_eV": {"r²SCAN+rVV10": [3.616, 3.501], "r²SCAN": [3.586, 3.471], "PBEsol": [3.476, 3.357], "LDA": [3.634, 3.515], "HSE06": [3.655, 3.525]}, "agreement": "The methods agree on the sign of the defect's binding energy to the wall, and span 7% of the largest value. The methods agree on the sign of the highest climb to pass the defect, in the harder direction, less the clean wall's barrier, and span 28% of the largest value.", "as_the_wall_passes": {"states": ["defect deep in A", "wall 2.7 Å below the pair's middle", "top of band 1", "wall 0.0 Å above the pair's middle", "top of band 2", "wall 2.7 Å above the pair's middle", "top of band 3", "wall 5.4 Å above the pair's middle", "defect deep in B"], "energies_eV": {"r²SCAN+rVV10": [0.0, -0.031, 3.109, -0.352, 3.264, -0.237, 3.12, -0.018, 0.0], "r²SCAN": [0.0, -0.033, 3.114, -0.357, 3.229, -0.236, 3.122, -0.018, 0.0], "PBEsol": [0.0, -0.029, 2.85, -0.341, 3.135, -0.222, 2.877, -0.016, 0.0], "LDA": [0.0, -0.028, 2.956, -0.344, 3.29, -0.225, 2.985, -0.017, 0.0], "HSE06": [0.0, -0.034, 3.066, -0.367, 3.288, -0.237, 3.081, -0.017, 0.0]}}, "in_r²SCAN+rVV10": {"clean_wall_energy_mJ_per_m2": 257, "single_domain": {"lattice_Å": {"a": 3.104, "c": 4.973}, "change_of_polarisation_as_the_wall_passes_by_Berry_phases_µC_per_cm2": 269.7}, "deep_in_A": {"B in place of Al": {"distances_to_the_nearest_counter_ions_Å": [1.53, 1.54, 1.54, 2.65, 3.22], "Bader_charge": 2.25}, "O in place of N": {"distances_to_the_nearest_counter_ions_Å": [1.84, 1.84, 1.84, 2.65, 3.1], "Bader_charge": -1.75}, "from_the_first_part_to_the_second_Å": [-0.88, 0.0, -2.5], "furthest_move_of_a_host_atom": "N, by 0.26 Å"}, "deep_in_B": {"B in place of Al": {"distances_to_the_nearest_counter_ions_Å": [1.53, 1.54, 1.54, 2.65, 3.22], "Bader_charge": 2.25}, "O in place of N": {"distances_to_the_nearest_counter_ions_Å": [1.84, 1.84, 1.84, 2.65, 3.1], "Bader_charge": -1.75}, "from_the_first_part_to_the_second_Å": [0.88, 0.0, -2.5], "furthest_move_of_a_host_atom": "N, by 0.26 Å"}, "at_the_lowest_of_the_wall's_places": {"B in place of Al": {"distances_to_the_nearest_counter_ions_Å": [1.52, 1.52, 1.53, 2.61, 3.19], "Bader_charge": 2.26}, "O in place of N": {"distances_to_the_nearest_counter_ions_Å": [1.82, 1.82, 1.83, 2.61, 3.1], "Bader_charge": -1.75}, "from_the_first_part_to_the_second_Å": [-0.25, 0.0, -2.6], "furthest_move_of_a_host_atom": "N, by 0.30 Å"}}, "from_the_last_filled_level_to_the_first_empty_one_on_the_k-mesh_deep_in_A_deep_in_B_and_at_the_lowest_place_eV": {"about": "The charged sheet bends the bands across this cell, which can narrow these by 1 eV or more, and in a squat cell its images can widen them. So they're neither the crystal's gap nor a lone defect's level.", "r²SCAN+rVV10": [4.71, 4.71, 4.6], "HSE06": [5.49, 5.49, 5.38], "with_the_walls_and_no_defect": {"r²SCAN+rVV10": 5.5, "HSE06": 6.26}}, "structure_in_r²SCAN+rVV10": {"about": "The atoms within 3.9 Å of the first-named part of the defect at the lowest of the wall's places, in Å from it.", "atoms": ["B 0.000 0.000 0.000", "N -0.652 1.334 0.348", "N -0.652 -1.334 0.348", "N 1.472 0.000 -0.401", "O -0.250 0.000 -2.598", "Al -0.127 -1.530 2.230", "Al -0.127 1.530 2.230", "Al 1.555 0.000 -2.324", "Al 2.301 1.564 0.400", "Al 2.301 -1.564 0.400", "Al -2.597 1.495 0.364", "Al -2.597 -1.495 0.364", "Al -0.156 3.055 -0.480", "Al -0.156 -3.055 -0.480", "N -0.736 0.000 3.103", "N 1.755 -1.548 2.196", "N 1.755 1.548 2.196", "N -3.240 0.000 -0.504", "N 1.747 3.103 -0.475", "N 1.747 -3.103 -0.475", "Al -0.860 1.573 -3.277", "Al -0.859 -1.573 -3.277", "N -0.271 3.077 -2.350", "N -0.271 -3.077 -2.350", "Al 2.357 0.000 3.097"]}, "run_times": ["r²SCAN+rVV10 relaxation of the unit cell in our DFT code, with starts or steps proposed by the learned potential PET-MAD, and its Berry phases (4 atoms): 26 s on 8 vCPUs (AMD EPYC).", "r²SCAN+rVV10 relaxations and elastic bands of a clean wall in our DFT code, with starts or steps proposed by the learned potential PET-MAD (36 atoms): 259 s on 8 vCPUs (AMD EPYC).", "r²SCAN+rVV10 single points in our DFT code, with a search for lower electronic states, 2 runs (36 to 216 atoms): 39 to 346 s each on 8 vCPUs (AMD EPYC).", "r²SCAN+rVV10 relaxations and elastic bands of the clean wall in the defect's cell, in our DFT code, with starts or steps proposed by the learned potential PET-MAD (216 atoms): 1,138 s on 16 vCPUs (AMD EPYC).", "r²SCAN+rVV10 relaxations of the defect with the wall at one place, in our DFT code, with starts or steps proposed by the learned potential PET-MAD, 6 runs (216 atoms): 182 to 435 s each on 16 vCPUs (AMD EPYC 9755, Intel Xeon, Intel Xeon 6975P-C, Intel Xeon Platinum 8375C).", "r²SCAN+rVV10 relaxations in our DFT code, where the defect's forms at the wall's places differed, from each other's: 9 s on 16 vCPUs (Intel Xeon).", "r²SCAN+rVV10 elastic bands of one step of the wall, in our DFT code, with starts or steps proposed by the learned potential PET-MAD, 3 runs (216 atoms): 904 to 1,988 s each on 16 vCPUs (AMD EPYC, Intel Xeon 6975P-C, Intel Xeon Platinum 8375C).", "r²SCAN relaxation of the unit cell in our DFT code, with starts or steps proposed by the learned potential PET-MAD, and its Berry phases (4 atoms): 22 s on 8 vCPUs (AMD EPYC).", "r²SCAN single points in our DFT code, with a search for lower electronic states (216 atoms): 166 s on 8 vCPUs (AMD EPYC).", "PBEsol relaxation of the unit cell in our DFT code, with starts or steps proposed by the learned potential PET-MAD, and its Berry phases (4 atoms): 20 s on 8 vCPUs (AMD EPYC).", "PBEsol single points in our DFT code, with a search for lower electronic states (216 atoms): 149 s on 8 vCPUs (AMD EPYC).", "LDA relaxation of the unit cell in our DFT code, with starts or steps proposed by the learned potential PET-MAD, and its Berry phases (4 atoms): 17 s on 8 vCPUs (AMD EPYC).", "LDA single points in our DFT code, with a search for lower electronic states (216 atoms): 111 s on 8 vCPUs (AMD EPYC).", "HSE06 relaxation of the unit cell in our DFT code, with starts or steps proposed by the learned potential PET-MAD (4 atoms): 19 s on 8 vCPUs (AMD EPYC).", "HSE06 single points in our DFT code, with a search for lower electronic states (216 atoms): 57 s on one H200.", "r²SCAN+rVV10 single points in our DFT code, with a search for lower electronic states (216 atoms): 586 s on 16 vCPUs (Intel Xeon).", "r²SCAN single points in our DFT code, with a search for lower electronic states (216 atoms): 330 s on 16 vCPUs (AMD EPYC).", "PBEsol single points in our DFT code, with a search for lower electronic states (216 atoms): 342 s on 16 vCPUs (Intel Xeon).", "LDA single points in our DFT code, with a search for lower electronic states (216 atoms): 492 s on 16 vCPUs (Intel Xeon).", "HSE06 single points in our DFT code, with a search for lower electronic states (216 atoms): 5,069 s on 16 vCPUs (Intel Xeon)."]}